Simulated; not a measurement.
{"material": "amorphous Ti₀.₈Zr₀.₂O₁.₂₂N₀.₅₂ on 4H-SiC", "family": "amorphous insulators on GaN and silicon carbide", "design": {"channel": "4H-SiC", "host": "Ti", "guest": "Zr", "share": 0.2, "nitrogen": 0.3}, "what": "one cell of amorphous Ti₀.₈Zr₀.₂O₁.₂₂N₀.₅₂", "formula": "Ti31Zr8N20O48", "method": "Quenched from the melt with the learned potential PET-MAD, which also gave the vibrations, and relaxed with its cell in r²SCAN (our DFT code). The gap with vibrations is from one snapshot, so its difference from the gap at rest is noisy. A gap is at Γ. It passes over one filled level for every 20 anions, and up to as many empty ones that are spread over fewer than ten atoms. The optical permittivity is from r²SCAN in VASP.", "check_against_measurements": {"summary": "Barriers for holes were compared with 18 photoemission values from three groups, mostly of simple oxides on GaN. A change of insulator within one group's values was 0.63 eV off, against 1.03 eV for predicting no change, but among the metal oxides alone it was hardly better than predicting no change. Barriers for electrons failed the same check (1.6 eV off, no better than no change), and oxynitrides, the interface's own dipole and the other properties are unchecked.", "properties": {"barrier for holes": {"bar": "missed, with an error in a change of 0.63 eV, where 0.5 was allowed and predicting no change gives 1.03", "least_change_taken_as_resolved": "0.65 eV"}}, "failed": {"barrier for electrons": "an error in a change of 1.63 eV, against a bar of 0.50 and 1.60 for predicting no change"}}, "known_limit": "Against 12 measured cases on GaN and SiC, ten of this method's conduction edges were within about 0.8 eV, as often high as low. MgO's was about 3 eV too low, and that of an oxide of Al and Ti 1.5 eV too high. So a change in the barrier for electrons between insulators was no better than predicting none.", "caveats": ["By our own rule, a cell is partly crystallised if its cations' strongest Bragg peak is over half a perfect crystal's. Glassy ones have 0.15 to 0.4 of it, and some lie between.", "The hybrid's gaps of these glasses can miss those of real films by about 2 eV either way. Silica's is 9.9 eV against a measured 8.9 (Afanas'ev and Stesmans, 2000), and MgO's barriers on GaN are 2.3 eV for holes and 0.1 for electrons, against a measured 1.2 and 2.8 (Supardan and colleagues, 2019)."], "quench_ps": 15.0, "partly_crystallised": false, "gap_ev": {"r2scan": 2.307, "hse06": 3.245, "dielectric_dependent_pbe0": 3.266, "dielectric_dependent_pbe0_with_vibrations": 3.297}, "cations": {"Ti": {"anions_around": 5.419, "median_bond_angstrom": 1.95}, "Zr": {"anions_around": 6.75, "median_bond_angstrom": 2.204}}, "largest_force_left_ev_angstrom": 0.041, "structure_from_learned_potential": {"lattice_angstrom": [[10.947, 0.0, 0.0], [0.0, 10.947, 0.0], [0.0, 0.0, 10.947]], "sites_fractional": [["O", 0.2302, 0.3342, 0.3385], ["O", 0.8565, 0.3793, 0.322], ["N", 0.7961, 0.5264, 0.6451], ["O", 0.9156, 0.2187, 0.0019], ["N", 0.7612, 0.6165, 0.3233], ["N", 0.1633, 0.8005, 0.137], ["Zr", 0.6112, 0.3892, 0.9766], ["Zr", 0.2067, 0.6391, 0.5473], ["Ti", 0.5183, 0.1828, 0.2126], ["O", 0.349, 0.6871, 0.6585], ["Ti", 0.7187, 0.2912, 0.3708], ["O", 0.16, 0.0078, 0.2452], ["N", 0.3064, 0.05, 0.4355], ["Ti", 0.3621, 0.3275, 0.7424], ["Zr", 0.7705, 0.1014, 0.0872], ["O", 0.2793, 0.4667, 0.7719], ["Ti", 0.0538, 0.721, 0.8497], ["O", 0.3763, 0.8812, 0.1907], ["O", 0.1538, 0.8196, 0.5221], ["O", 0.5516, 0.0656, 0.7952], ["Ti", 0.8588, 0.277, 0.8505], ["Ti", 0.3502, 0.6013, 0.3126], ["Ti", 0.6038, 0.548, 0.2784], ["O", 0.9333, 0.0548, 0.1791], ["N", 0.6256, 0.4516, 0.4447], ["N", 0.6099, 0.559, 0.8749], ["Ti", 0.9766, 0.4865, 0.6367], ["O", 0.0029, 0.8749, 0.3504], ["O", 0.2755, 0.5388, 0.1542], ["N", 0.8899, 0.7251, 0.5041], ["Ti", 0.6617, 0.4007, 0.625], ["O", 0.055, 0.1751, 0.3862], ["O", 0.0734, 0.5109, 0.4925], ["O", 0.0106, 0.8543, 0.7329], ["Zr", 0.8487, 0.5107, 0.1677], ["N", 0.5227, 0.2224, 0.3955], ["Ti", 0.832, 0.7933, 0.0137], ["N", 0.7717, 0.8952, 0.2709], ["O", 0.0818, 0.0549, 0.6173], ["Ti", 0.7494, 0.6305, 0.5025], ["N", 0.1966, 0.3358, 0.9694], ["O", 0.5456, 0.9583, 0.3588], ["O", 0.646, 0.7713, 0.0447], ["Ti", 0.1263, 0.6256, 0.1673], ["Ti", 0.2484, 0.0571, 0.6033], ["Ti", 0.2102, 0.1475, 0.3232], ["Ti", 0.4917, 0.0577, 0.4684], ["N", 0.1848, 0.6618, 0.3287], ["O", 0.7832, 0.953, 0.9911], ["O", 0.4117, 0.9782, 0.954], ["Ti", 0.4569, 0.7704, 0.5741], ["O", 0.6926, 0.236, 0.2136], ["Ti", 0.4634, 0.3838, 0.4428], ["Ti", 0.0949, 0.1998, 0.0032], ["O", 0.1925, 0.8056, 0.8825], ["O", 0.7951, 0.1398, 0.4005], ["O", 0.3481, 0.1719, 0.21], ["O", 0.6839, 0.2098, 0.9582], ["N", 0.5762, 0.0507, 0.1165], ["O", 0.8515, 0.6895, 0.8767], ["O", 0.8172, 0.4471, 0.9697], ["O", 0.0347, 0.4798, 0.2134], ["Ti", 0.1368, 0.4631, 0.8644], ["Ti", 0.1204, 0.9734, 0.8266], ["O", 0.0927, 0.5918, 0.969], ["O", 0.5019, 0.6817, 0.254], ["O", 0.7118, 0.3626, 0.7895], ["O", 0.3954, 0.7234, 0.9948], ["Zr", 0.5648, 0.8718, 0.1959], ["O", 0.3427, 0.5225, 0.4684], ["Ti", 0.8877, 0.0061, 0.3382], ["Zr", 0.2243, 0.8566, 0.331], ["N", 0.912, 0.6927, 0.1467], ["O", 0.0656, 0.1425, 0.8335], ["Zr", 0.2865, 0.3448, 0.146], ["O", 0.8753, 0.9766, 0.5257], ["N", 0.6589, 0.4811, 0.1398], ["O", 0.6306, 0.0633, 0.5764], ["O", 0.9859, 0.8533, 0.974], ["Ti", 0.7814, 0.1085, 0.5795], ["O", 0.3675, 0.7576, 0.4289], ["N", 0.9946, 0.376, 0.7866], ["Ti", 0.4406, 0.9463, 0.786], ["N", 0.4593, 0.2805, 0.8727], ["Ti", 0.5181, 0.1332, 0.9413], ["O", 0.4457, 0.4486, 0.2819], ["O", 0.6098, 0.7098, 0.5425], ["O", 0.5284, 0.8002, 0.7831], ["O", 0.1296, 0.2323, 0.1636], ["O", 0.7411, 0.2809, 0.5555], ["Ti", 0.8689, 0.7571, 0.3066], ["Ti", 0.7724, 0.5447, 0.8313], ["Ti", 0.542, 0.7103, 0.9232], ["Ti", 0.9869, 0.8521, 0.5615], ["O", 0.4341, 0.9402, 0.6018], ["Ti", 0.2984, 0.8584, 0.0339], ["N", 0.2407, 0.2267, 0.654], ["O", 0.8537, 0.162, 0.7289], ["O", 0.9894, 0.32, 0.5593], ["N", 0.1605, 0.0222, 0.0026], ["O", 0.4864, 0.3693, 0.6247], ["Zr", 0.0462, 0.3595, 0.3745], ["Ti", 0.062, 0.9421, 0.1107], ["O", 0.4823, 0.303, 0.0951], ["Ti", 0.0669, 0.2192, 0.6757], ["N", 0.2712, 0.9904, 0.7604], ["N", 0.0789, 0.6035, 0.717]]}, "structure_after_r2scan": {"lattice_angstrom": [[10.781, -0.081, -0.178], [-0.081, 11.103, -0.192], [-0.178, -0.192, 10.926]], "sites_fractional": [["O", 0.2592, 0.3322, 0.3569], ["O", 0.8633, 0.3717, 0.3214], ["N", 0.7984, 0.5273, 0.6453], ["O", 0.9183, 0.2179, 0.0002], ["N", 0.7716, 0.608, 0.3268], ["N", 0.1606, 0.805, 0.1379], ["Zr", 0.6066, 0.3823, 0.9714], ["Zr", 0.1984, 0.6527, 0.5403], ["Ti", 0.5206, 0.1567, 0.2162], ["O", 0.3463, 0.6929, 0.6537], ["Ti", 0.7228, 0.2948, 0.3719], ["O", 0.1557, 0.0114, 0.249], ["N", 0.3089, 0.0427, 0.4341], ["Ti", 0.3629, 0.323, 0.733], ["Zr", 0.7688, 0.0996, 0.0758], ["O", 0.2728, 0.4541, 0.7708], ["Ti", 0.0541, 0.7182, 0.8487], ["O", 0.3783, 0.8815, 0.1947], ["O", 0.1608, 0.8407, 0.5266], ["O", 0.5445, 0.0597, 0.8025], ["Ti", 0.8614, 0.2855, 0.8494], ["Ti", 0.352, 0.6109, 0.3133], ["Ti", 0.6064, 0.5428, 0.2796], ["O", 0.9213, 0.0487, 0.1859], ["N", 0.6268, 0.4493, 0.4412], ["N", 0.6054, 0.5549, 0.8745], ["Ti", 0.981, 0.4859, 0.6359], ["O", 0.9954, 0.8835, 0.3581], ["O", 0.2719, 0.5413, 0.1605], ["N", 0.9014, 0.7268, 0.5063], ["Ti", 0.658, 0.406, 0.6114], ["O", 0.0696, 0.1824, 0.3916], ["O", 0.0722, 0.5132, 0.4882], ["O", 0.0079, 0.8585, 0.7352], ["Zr", 0.8519, 0.5066, 0.1676], ["N", 0.5096, 0.2276, 0.3968], ["Ti", 0.8326, 0.7874, 0.0107], ["N", 0.761, 0.877, 0.2783], ["O", 0.0683, 0.0537, 0.6097], ["Ti", 0.7572, 0.6321, 0.5059], ["N", 0.1997, 0.3389, 0.9808], ["O", 0.5472, 0.9993, 0.3328], ["O", 0.6473, 0.7685, 0.0416], ["Ti", 0.1235, 0.6297, 0.168], ["Ti", 0.2384, 0.0349, 0.5966], ["Ti", 0.2198, 0.1487, 0.3265], ["Ti", 0.4898, 0.0694, 0.4661], ["N", 0.1813, 0.6741, 0.3306], ["O", 0.7881, 0.9469, 0.9882], ["O", 0.397, 0.9783, 0.953], ["Ti", 0.4618, 0.7722, 0.5751], ["O", 0.6911, 0.2163, 0.2206], ["Ti", 0.4394, 0.3797, 0.436], ["Ti", 0.0951, 0.2025, 0.0119], ["O", 0.1938, 0.812, 0.8853], ["O", 0.803, 0.1426, 0.4072], ["O", 0.3453, 0.165, 0.2033], ["O", 0.6807, 0.2112, 0.9561], ["N", 0.5781, 0.0389, 0.101], ["O", 0.8545, 0.6834, 0.8735], ["O", 0.8184, 0.4471, 0.9721], ["O", 0.0365, 0.4835, 0.2158], ["Ti", 0.1422, 0.4575, 0.8746], ["Ti", 0.1143, 0.9775, 0.8316], ["O", 0.0984, 0.5965, 0.9664], ["O", 0.5099, 0.6805, 0.253], ["O", 0.7133, 0.364, 0.7858], ["O", 0.3952, 0.7226, 0.9972], ["Zr", 0.569, 0.8661, 0.1947], ["O", 0.3398, 0.5383, 0.4628], ["Ti", 0.8717, 0.9988, 0.3411], ["Zr", 0.231, 0.8646, 0.3282], ["N", 0.9125, 0.6894, 0.1468], ["O", 0.0796, 0.1481, 0.8345], ["Zr", 0.3026, 0.3447, 0.1537], ["O", 0.8527, 0.9687, 0.5283], ["N", 0.6582, 0.4652, 0.1455], ["O", 0.6218, 0.078, 0.5829], ["O", 0.9872, 0.8468, 0.976], ["Ti", 0.7796, 0.1124, 0.5792], ["O", 0.377, 0.7672, 0.4244], ["N", 0.9962, 0.3794, 0.7894], ["Ti", 0.4332, 0.9398, 0.7863], ["N", 0.4572, 0.2806, 0.8677], ["Ti", 0.5065, 0.1331, 0.9448], ["O", 0.4435, 0.4528, 0.2783], ["O", 0.6169, 0.712, 0.5418], ["O", 0.5276, 0.7985, 0.7842], ["O", 0.1308, 0.2495, 0.1769], ["O", 0.7425, 0.2845, 0.5528], ["Ti", 0.8737, 0.7507, 0.3097], ["Ti", 0.7689, 0.5386, 0.8316], ["Ti", 0.5381, 0.7062, 0.919], ["Ti", 0.9859, 0.866, 0.5632], ["O", 0.4343, 0.9373, 0.6025], ["Ti", 0.2966, 0.855, 0.034], ["N", 0.2467, 0.2098, 0.6489], ["O", 0.8608, 0.1677, 0.7263], ["O", 0.0057, 0.3239, 0.561], ["N", 0.1498, 0.0296, 0.0104], ["O", 0.4783, 0.375, 0.6145], ["Zr", 0.0559, 0.3592, 0.3716], ["Ti", 0.0566, 0.9456, 0.1147], ["O", 0.4854, 0.283, 0.0939], ["Ti", 0.0731, 0.2149, 0.6736], ["N", 0.2621, 0.9833, 0.7552], ["N", 0.0803, 0.6109, 0.7117]]}, "run_times": ["r²SCAN and HSE06 on the channel's crystal in our DFT code (8 atoms): 8 s on 16 vCPUs (Intel Xeon).", "melt, quench and vibrations of the glass with PET-MAD, 6 runs (107 atoms): 1,417 to 2,162 s each on 4 vCPUs (AMD EPYC).", "r²SCAN relaxation of the glass in our DFT code, 6 runs (107 atoms): 285 to 845 s each on 16 vCPUs (Intel Xeon).", "levels of the glass in our DFT code, once with HSE06 and twice with dielectric-dependent PBE0, 6 runs (107 atoms): 449 to 634 s each on 16 vCPUs (Intel Xeon).", "melt and quench of the insulator on the channel with PET-MAD, 10 runs (277 atoms): 744 to 2,026 s each on 16 vCPUs (AMD EPYC).", "r²SCAN relaxation of the stack in our DFT code, 10 runs (373 atoms): 238 to 702 s each on 16 vCPUs (Intel Xeon)."]}